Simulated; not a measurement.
{"formula": "BaYMg2Au4", "space_group": "R-3m", "property": "relaxed structure and formation energy", "method": {"name": "r²SCAN", "program": "our DFT code", "known_error": "On alloys and other crystals with few anions or none in our tests, it missed measured formation enthalpies by 0.05 eV per atom and volumes by 1.5% on average. Its competing phases and elements may have used any of our builds. Put on one zero, their energies agreed within 0.13 meV per atom in nine of ten, but about one magnetic run in fifty ended in another state."}, "notes": ["A learned potential took the relaxation's first steps, and DFT finished it. No distortion of lower symmetry was looked for, except any that an order of spins or orbitals brings, so the crystal may be unstable against one.", "The values with spin–orbit coupling rest on a further run, with no atom moved. All the others leave it out. In our tests on six compounds, our DFT code and VASP differed by 0.01 eV per atom on average in the coupling's effect on the formation energy.", "The hull is built from a list of measured and predicted phases of these elements, in the same method. Most of those were relaxed by a learned potential and then loosely by DFT, which in a few left the potential's cell as it was.", "In our tests the cohesive energies of 22 transition metals missed by 0.4 eV per atom on average, and a compound carries its elements' errors in proportion.", "The states at the Fermi level are averaged over about 0.1 eV.", "A label such as Au1 counts that element's sites, in the structure's order.", "Our list of phases has no other structure of this formula, so none was compared."], "structure": {"cell": {"a": 4.695, "c": 30.102}, "sites": [["Ba", "3a", 0, 0, 0], ["Y", "3b", 0, 0, 0.5], ["Mg", "6c", 0, 0, 0.2388], ["Au", "6c", 0, 0, 0.1168], ["Au", "6c", 0, 0, 0.4036]], "relaxed_in": "r²SCAN", "before_relaxation": {"source": "a calculated one from the Alexandria database", "space_group": "R-3m", "cell": {"a": 4.755, "c": 30}, "sites": [["Ba", "3a", 0, 0, 0], ["Y", "3b", 0, 0, 0.5], ["Mg", "6c", 0, 0, 0.238], ["Au", "6c", 0, 0, 0.1189], ["Au", "6c", 0, 0, 0.4026]]}}, "values": {"formation_energy_eV_per_atom": -0.724, "energy_above_hull_meV_per_atom": 49, "cohesive_energy_eV_per_atom": 3.63, "band_gap_eV": 0.0, "states_at_fermi_level_per_eV_per_atom": 0.49, "unenhanced_sommerfeld_coefficient_mJ_per_K2_per_mol_of_atoms": 1.14, "density_g_per_cm3": 9.21, "volume_Å3_per_atom": 23.95, "magnetic_order": "none", "formation_energy_with_spin_orbit_eV_per_atom": -0.738, "band_gap_with_spin_orbit_eV": 0.0, "states_at_fermi_level_with_spin_orbit_per_eV_per_atom": 0.43, "dimensions_of_bonding": 3, "is_polar": false, "nearest_neighbours_Å": {"Mg–Au": 2.79, "Y–Au": 2.9, "Ba–Au": 3.44}, "neighbours": {"Ba": "8 Au (6 at 3.44 and 2 at 3.51 Å) and 6 Mg at 3.93 Å", "Y": "8 Au (2 at 2.90 and 6 at 3.10 Å) and 6 Mg at 3.47 Å", "Mg": "6 Au (3 at 2.79 and 3 at 2.81 Å), 3 Y at 3.47 Å and 3 Ba at 3.93 Å [1 more Au at 3.67 Å]", "Au1": "3 Mg at 2.79 Å, 3 Au at 3.05 Å, 3 Y at 3.10 Å and 1 Ba at 3.51 Å", "Au2": "3 Mg at 2.81 Å, 1 Y at 2.90 Å, 3 Au at 3.05 Å and 3 Ba at 3.44 Å"}, "lowest_mixture_of_other_formulas": [{"formula": "BaMgAu2", "space_group": "Pnma", "share_of_atoms": 0.5, "formation_energy_eV_per_atom": -0.728, "structure_is_by_analogy": true}, {"formula": "YMgAu2", "space_group": "P6_3/mmc", "share_of_atoms": 0.5, "formation_energy_eV_per_atom": -0.819, "structure_is_from": "OQMD"}], "energy_above_that_mixture_meV_per_atom": 49}, "notes_on_the_results": {"notes": ["The formation energy is relative to bcc Ba, hcp Y (ferromagnetic in r²SCAN, unlike the real metal; the moments lower that metal by about 40 meV per Y atom), hcp Mg and fcc Au.", "No lower state came from starting with parallel spins."]}, "run_times": {"relaxation_and_ground_state": ["The learned potential PET-MAD, first guess at the structure, which DFT may not use (8 atoms): 12 s on 4 vCPUs (AMD EPYC).", "Our DFT code, r²SCAN single point, 5 runs (8 atoms): from 9 s (50 k-points, spin-polarised) to 19 s (578 k-points) on 4 vCPUs (AMD EPYC), summing to 71 s.", "Our DFT code, r²SCAN relaxation (8 atoms, 256 k-points, 5 steps): 9 s on 16 vCPUs (AMD EPYC).", "Our DFT code, r²SCAN single point with band energies (8 atoms, 338 k-points, bands at 150 k-points): 14 s on 16 vCPUs (AMD EPYC).", "Our DFT code, r²SCAN single point with density of states (8 atoms, 100 k-points, 800-point k-mesh for the density of states): 18 s on 4 vCPUs (AMD EPYC).", "Our DFT code, r²SCAN+SOC single point with density of states (8 atoms, 100 k-points, 800-point k-mesh for the density of states): 18 s on 16 vCPUs (AMD EPYC).", "Together these used 18 vCPU-minutes."]}}